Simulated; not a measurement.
{"property": "core-level binding energies and their shifts (XPS)", "surface": "bare Al(111)", "species": "What this step leaves on the surface.", "step": "Dissociative adsorption, on bare Al(111): BCl₃ dissociates at its bond to Cl", "equation": "BCl₃ → BCl₂* + Cl*", "notation": "A star marks what is bound to the surface.", "molecules": ["BCl₃, boron trichloride"], "structure_from": "r²SCAN+rVV10 in our DFT code relaxed it, after a search with a learned potential. In that functional the step's energy is -0.80 eV, where a negative one is downhill. That doesn't show that the step occurs, and the product may have lower forms.", "series": ["Core levels after a step on several surfaces: BCl₃ dissociates at its bond to Cl, changing the surface", "Core levels after a step on bare Al(111): MCl₃ dissociates at its bond to Cl, changing the central atom M", "Core levels after a step on bare Al(111): BL₃ dissociates at its bond to L, changing the ligand L"], "slab": "The slab was cut from the bulk crystal, with 4 atomic layers. The lowest 2 are held at the bulk's places. Here its cell has 64 Al, B and 3 Cl in all, on 1.10 nm², which makes 0.91 of the added species per nm².", "definition": "A binding energy is the energy that takes one electron out of that atom's core shell, with the other electrons relaxed and the nuclei held, as in the main line of an X-ray photoelectron spectrum (XPS). It counts from the Fermi level. For a shift from a gas, the clean face's work function is added. A shift is this line less the other, so that a positive one is a higher binding energy. Its initial-state part is the change in the depth of the shell's Kohn–Sham level without a hole, and its final-state part is the rest, which is negative where the hole is better screened. Satellites, multiplets and vibrations are left out.", "method": "Plane-wave PAW DFT in VASP 6.6.1, in r²SCAN, RPBE and PBEsol, all on that one structure, with a cutoff of 450 eV, real-space projectors, Gaussian smearing of 0.15 eV, a Γ-centred 3×3 mesh, and the Coulomb kernel cut off across the vacuum. The PAW files are Al_GW, B and Cl_GW. Each energy is the difference of two self-consistent total energies, with and without the hole (ΔSCF). The hole is spherical and has no spin, and the rest of the core is frozen. The runs have no spin. The electron goes to the Fermi level. Our own classical correction, for a charge and its mirror image with the calculated dipole, takes out the repulsion of the hole's periodic images. Charges are Bader's, from critic2, and count the hole's own. They're only a rough guide to a shift, since a hole makes its atom's basin swell, and the border between two atoms of one element moves easily. So a species' gain of Bader electrons overstates what the hole draws from the slab, most of all where its atom is bonded to the surface. A bond here is a distance within about 0.4 Å of the sum of two covalent radii.", "scale": "The calculation gives only differences, so each functional is made to match one measured line of each element, which no shift depends on: B 1s at 199.98 eV in BCl3 gas (as given by Beach, 1985); Cl 2p3/2 at 207.39 eV in HCl gas (as given by Beach, 1985); Al 2p3/2 at 72.7 eV from the Fermi level in aluminium (as given by Preobrajenski et al., 2021).", "known_errors": "Our lab check was on faces of metals, clean and with atoms or small molecules. r²SCAN missed 19 measured shifts of the substrate's own top atoms by 0.07 eV on average, or 20% of their mean size (RPBE by 0.06 eV and PBEsol by 0.06 eV), and by 0.1 at most, and had the right sign in 15 of the 15 of 0.2 eV or more. It missed 34 binding energies by 0.20 eV on average, or 0.05% (RPBE by 0.26 eV and PBEsol by 0.27 eV), and by 0.7 at most. In a change of those from one species or surface to another it missed by 0.29 eV, or 23% of the changes' mean size. That met our own marks. It had no case like this one, with such a species on this sort of substrate, so these values' errors may be larger. On the molecules by which we chose the PAW files, r²SCAN's shifts differed on average from those of all-electron PySCF, whose whole core relaxes, by 0.10 eV for B (3%; 5 molecules; 0.12 eV in the final-state part alone), 0.09 eV for Cl (3%; 7 molecules; 0.03 eV in the final-state part alone) and 0.15 eV for Al (6%; 6 molecules; 0.09 eV in the final-state part alone). In tests on Al, Cu or Ru, a line moved by 0.02 eV on average and 0.07 at most with the holes twice as far apart, at the same coverage (6 holes, in PBEsol); by 0.01 eV on average and 0.02 at most with a finer k-mesh (6 holes, in PBEsol); by 0.04 eV on average and 0.14 at most with a cutoff of 600 eV and exact projectors (6 holes, in r²SCAN). At the top of a tall species the holes' distance moved one by 0.11 eV. No thicker slab of a metal was tested. No shift of a surface species from a free molecule was checked against measurements, and such a one also has the error of the face's vacuum level. The lines are for this coverage, and include the field of the species in the other cells. In three PBEsol tests outside metals, a quarter of the coverage moved a line by 0.14 to 0.37 eV, or 14 to 27% of the species' change to the vacuum level. A line also depends on its structure: bonds 0.02 Å shorter moved one molecule's Hf 4f by 0.22 eV.", "substrate": {"about": "Its own lines are of a hole in a supercell of 64 atoms of the bulk crystal, at the slab's calculated lattice. The scales' crystals have lattices of their own, so even a pure metal's line can differ a little from the one that sets its scale.", "binding_energy_eV": {"Al 2p3/2": {"r²SCAN": 72.65, "RPBE": 72.64, "PBEsol": 72.64}}, "clean_face's_work_function_eV": {"r²SCAN": 4.07, "RPBE": 3.97, "PBEsol": 4.1}, "work_function_with_the_species_in_r²SCAN_eV": 4.79}, "lines": [{"line": "B 1s", "atom": "B1", "which_is": "B in BCl2, bonded to 2 Cl, and to 2 Al of the surface", "atoms_like_it_with_itself": 1, "bond_lengths_ang": {"Cl": [1.8, 1.91], "surface Al": [2.22, 2.23]}, "height_over_the_clean_face's_outermost_heavy_atom_ang": 1.7, "binding_energy_eV": {"r²SCAN": 189.5, "RPBE": 189.89, "PBEsol": 189.94}, "shifts": [{"from": "free BCl3's B bonded to 3 Cl", "eV": {"r²SCAN": -6.41, "RPBE": -6.13, "PBEsol": -5.94}, "initial-state_part_in_r²SCAN_eV": -2.32, "final-state_part_in_r²SCAN_eV": -4.09}], "in_r²SCAN": {"bader_charge_without_and_with_the_hole_e": [-0.01, -0.8], "species'_gain_of_bader_electrons_with_the_hole": 1.01, "correction_for_the_hole's_images_already_included_eV": 0.0}}, {"line": "Cl 2p3/2", "atom": "Cl2", "which_is": "Cl in BCl2, bonded to B, and to Al of the surface", "atoms_like_it_with_itself": 1, "bond_lengths_ang": {"B": [1.91], "surface Al": [2.44]}, "height_over_the_clean_face's_outermost_heavy_atom_ang": 2.5, "binding_energy_eV": {"r²SCAN": 199.43, "RPBE": 199.45, "PBEsol": 199.51}, "shifts": [{"from": "free BCl3's Cl bonded to B", "eV": {"r²SCAN": -3.37, "RPBE": -3.37, "PBEsol": -3.26}, "initial-state_part_in_r²SCAN_eV": -0.25, "final-state_part_in_r²SCAN_eV": -3.12}], "in_r²SCAN": {"bader_charge_without_and_with_the_hole_e": [-0.78, -0.14], "species'_gain_of_bader_electrons_with_the_hole": 0.65, "correction_for_the_hole's_images_already_included_eV": -0.02}}, {"line": "Cl 2p3/2", "atom": "Cl3", "which_is": "Cl, bonded to Al of the surface", "atoms_like_it_with_itself": 1, "bond_lengths_ang": {"surface Al": [2.19]}, "height_over_the_clean_face's_outermost_heavy_atom_ang": 2.5, "binding_energy_eV": {"r²SCAN": 198.06, "RPBE": 198.1, "PBEsol": 198.16}, "shifts": [{"from": "free BCl3's Cl bonded to B", "eV": {"r²SCAN": -4.75, "RPBE": -4.71, "PBEsol": -4.61}, "initial-state_part_in_r²SCAN_eV": -1.92, "final-state_part_in_r²SCAN_eV": -2.83}], "in_r²SCAN": {"bader_charge_without_and_with_the_hole_e": [-0.82, -0.1], "species'_gain_of_bader_electrons_with_the_hole": 0.37, "correction_for_the_hole's_images_already_included_eV": -0.03}}, {"line": "Cl 2p3/2", "atom": "Cl4", "which_is": "Cl in BCl2, bonded to B", "atoms_like_it_with_itself": 1, "bond_lengths_ang": {"B": [1.8]}, "height_over_the_clean_face's_outermost_heavy_atom_ang": 3.0, "binding_energy_eV": {"r²SCAN": 198.9, "RPBE": 198.95, "PBEsol": 199.01}, "shifts": [{"from": "free BCl3's Cl bonded to B", "eV": {"r²SCAN": -3.9, "RPBE": -3.87, "PBEsol": -3.76}, "initial-state_part_in_r²SCAN_eV": -1.01, "final-state_part_in_r²SCAN_eV": -2.89}], "in_r²SCAN": {"bader_charge_without_and_with_the_hole_e": [-0.72, -0.08], "species'_gain_of_bader_electrons_with_the_hole": 0.72, "correction_for_the_hole's_images_already_included_eV": -0.04}}, {"line": "Al 2p3/2", "atom": "Al5", "which_is": "surface Al bonded to 9 Al, and to B of the species", "atoms_like_it_with_itself": 2, "bond_lengths_ang": {"Al": "2.80 to 2.94", "species B": [2.23]}, "height_over_the_clean_face's_outermost_heavy_atom_ang": 0.0, "binding_energy_eV": {"r²SCAN": 72.39, "RPBE": 72.46, "PBEsol": 72.48}, "shifts": [{"from": "the substrate's own line", "eV": {"r²SCAN": -0.26, "RPBE": -0.19, "PBEsol": -0.16}, "initial-state_part_in_r²SCAN_eV": -0.3, "final-state_part_in_r²SCAN_eV": 0.04}], "in_r²SCAN": {"bader_charge_without_and_with_the_hole_e": [0.55, -1.04], "correction_for_the_hole's_images_already_included_eV": 0.0}}, {"line": "Al 2p3/2", "atom": "Al6", "which_is": "surface Al bonded to 9 Al, and to Cl of the species", "atoms_like_it_with_itself": 1, "bond_lengths_ang": {"Al": "2.76 to 2.95", "species Cl": [2.44]}, "height_over_the_clean_face's_outermost_heavy_atom_ang": 0.1, "binding_energy_eV": {"r²SCAN": 73.08, "RPBE": 73.09, "PBEsol": 73.09}, "shifts": [{"from": "the substrate's own line", "eV": {"r²SCAN": 0.43, "RPBE": 0.44, "PBEsol": 0.44}, "initial-state_part_in_r²SCAN_eV": 0.47, "final-state_part_in_r²SCAN_eV": -0.04}], "in_r²SCAN": {"bader_charge_without_and_with_the_hole_e": [0.44, -0.84], "correction_for_the_hole's_images_already_included_eV": 0.0}}, {"line": "Al 2p3/2", "atom": "Al7", "which_is": "surface Al bonded to 6 Al, and to Cl of the species", "atoms_like_it_with_itself": 1, "bond_lengths_ang": {"Al": [2.82, 2.83, 2.84, 2.85, 2.87, 2.88], "species Cl": [2.19]}, "height_over_the_clean_face's_outermost_heavy_atom_ang": 0.3, "binding_energy_eV": {"r²SCAN": 73.03, "RPBE": 73.04, "PBEsol": 73.04}, "shifts": [{"from": "the substrate's own line", "eV": {"r²SCAN": 0.38, "RPBE": 0.4, "PBEsol": 0.4}, "initial-state_part_in_r²SCAN_eV": 0.27, "final-state_part_in_r²SCAN_eV": 0.11}], "in_r²SCAN": {"bader_charge_without_and_with_the_hole_e": [0.83, -0.43], "correction_for_the_hole's_images_already_included_eV": 0.0}}], "agreement_of_the_functionals": {"shifts_whose_sign_they_agree_on": 7, "shifts_whose_sign_they_disagree_on": 0, "their_mean_span": "0.14 eV, or 5% of the shifts' mean size"}, "clean_face's_top_atoms'_binding_energies_in_r²SCAN_eV": ["Al bonded to 9 Al, 0.0 Å deep: 72.58", "Al bonded to 12 Al, 2.3 Å deep: 72.63"], "structure": {"about": "In Å, with z along the outward normal. The atoms with lines are numbered, and the rest of the species and the slab's nearest atoms follow.", "cell_ang": [[11.281, 0.0, 0.0], [-5.641, 9.77, 0.0], [0.0, 0.0, 20.0]], "atoms": ["B1 0.00 0.00 0.00", "Cl2 -1.52 0.85 0.78", "Cl3 -1.87 -3.73 0.83", "Cl4 1.05 -0.69 1.29", "Al5 -0.47 -1.38 -1.69", "Al6 -1.97 1.14 -1.60", "Al7 -1.90 -3.80 -1.35", "Al 0.99 1.14 -1.63", "Al -3.30 3.56 -1.72", "Al -4.73 1.09 -1.72", "Al -0.50 -2.99 -3.98", "Al 0.96 -3.80 -1.74", "Al 0.94 -0.53 -3.97", "Al -3.30 -6.22 -1.73", "Al -1.87 -0.51 -3.98", "Al -3.31 -1.35 -1.76", "Al -0.48 3.55 -1.74", "Al -4.71 -3.80 -1.74", "Al -0.47 -6.24 -1.73", "Al -3.28 1.90 -4.02", "Al 2.40 -1.37 -1.75", "Al -0.48 1.88 -3.97", "Al -1.88 -5.39 -3.99", "Al -3.26 -2.99 -4.00"]}, "run_times": ["the ground state of a slab in VASP, in PBEsol and then RPBE and then r²SCAN (68 atoms): 497 s on 16 vCPUs (AMD EPYC).", "a core hole of a slab in VASP, in PBEsol and then RPBE and then r²SCAN, 7 runs (68 atoms): 337 to 643 s each on 16 vCPUs (AMD EPYC)."]}